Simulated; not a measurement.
{"formula": "Cu2SiSeS2", "space_group": "Imm2", "property": "point defect", "of": {"defect": "S on Se's site"}, "method": {"name": "r²SCAN supercell at one k-point, searched from several starting structures in PBEsol, corrected for its size, and set against HSE06's band edges", "program": "VASP 6.6.1, with our DFT code for the band edges and the permittivity, and pydefect 0.10.1 for the correction", "known_error": "This sort of defect wasn't checked systematically, but donors' levels deeper than 0.1 eV were 0.4 eV from measured ones on average, and anion vacancies' 0.6 eV; formation energies were 0.5 eV off for Schottky and Frenkel pairs, nearly all in halides, and a like calculation of neutral oxygen vacancies was 0.8 eV off."}, "notes": ["Charges from +2 to −2 were calculated, in a supercell of 54 atoms whose images lie 11.1 Å apart. There, at one mean-value k-point, away from Γ, VASP relaxed 15 defect structures with PBEsol, and then, with r²SCAN, the best at each charge that the defect held. A relaxation stops, often at its first step in the second functional, once it is predicted to gain under 4 meV more in the first or 8 meV in the second, and that gain is counted. One that runs out of steps may have up to 50 meV left. The size correction (after Kumagai and Oba) uses a static permittivity of 9.8 to 12.5 by axis.", "The remaining notes are on the crystal's structure and ground state.", "r²SCAN puts Cu's and Ag's filled d levels too high, so such a compound's gap is typically 0.6 to 1.1 eV too narrow, and can close."], "caution": "Some of these results are doubtful; see the notes after them.", "structure": {"cell": {"a": 3.745, "b": 11.056, "c": 5.371}, "sites": [["Cu", "4d", 0, 0.3252, 0], ["Si", "2a", 0, 0, 0.0602], ["Se", "2b", 0, 0.5, 0.2856], ["S", "4d", 0, 0.1631, 0.2632]], "relaxed_in": "r²SCAN", "starting_structure": "a calculated one, made by putting other elements into a structure from the Materials Project or the Crystallography Open Database and relaxing it with the learned potential PET-OMat"}, "values": {"host_band_gap_eV": 1.26, "stable_charges": [0], "transition_levels": [], "formation_energy_with_fermi_level_at_valence_band_top_eV": {"0": 0.15, "-1": 1.88, "-2": 3.49}, "formation_energy_with_fermi_level_in_mid_gap_eV": 0.15, "growth_for_these_energies": {"favours_the_defect": "most", "chemical_potentials_from_elements_at_0_K_eV": {"S": -0.99, "Se": -0.62}, "in_equilibrium_with": ["solid Cu₄Si from our own calculations", "solid Cu₅Si₂S₇ (structure by analogy)", "solid SiSe₂ (structure by analogy)"]}}, "ground_state": {"method": "r²SCAN", "program": "our DFT code", "energy_above_hull_meV_per_atom": 5, "magnetic_order": "none"}, "notes_on_the_results": {"notes": ["Aligned by the mean electrostatic potential, HSE06's valence-band top lies 0.69 eV below r²SCAN's, and its conduction-band bottom 0.07 eV above r²SCAN's, whose gap is 0.50 eV with the supercell's settings. Unless it is said below, a deep level stays put while those edges move, so its depth changes by that edge's shift.", "The defect is neutral at every Fermi level, with no level in the gap. No negative state was found to be stable in the gap (though the crossing (0/−1) lies only 0.46 eV inside the conduction band).", "At a charge of 0, it has 2 Si at 2.27 Å and 2 Cu at 2.34 to 2.40 Å, where Se had 2 Si at 2.38 Å and 2 Cu at 2.47 Å.", "These energies put the crystal 5 meV per atom above its competing phases of other formulas, which is within the functional's error, so it is taken as level with them, which narrows the chemical potentials' range or fixes them.", "At a charge of −1, where it isn't stable, the last carriers may be the band's own, which only so small a cell holds near the defect. An electron that might trap itself beside it wasn't sought. Only the nearest neighbours are listed, so longer bonds may be left out.", "Another form of this crystal is 5 meV per atom lower, so this one may be unstable to a distortion that this supercell can't hold."]}, "run_times": {"this_property": ["Our DFT code, r²SCAN single point (6 atoms, 72 k-points): 6 s on 4 vCPUs (Intel Xeon 6975P-C).", "Our DFT code, HSE06 single point with band energies (6 atoms, 135 k-points, bands at 1 k-point): 36 s on 16 vCPUs (AMD EPYC).", "Our DFT code, r²SCAN single point with band energies (6 atoms, 243 k-points, bands at 4 k-points): 10 s on 4 vCPUs (AMD EPYC).", "Our DFT code, r²SCAN DFPT Γ-point phonons, permittivity and Born charges with their ground state (6 atoms, 320 k-points, further k-points of its own for the field's response): 2.4 min on 4 vCPUs (Intel Xeon 6975P-C).", "pydefect, finite-size charge corrections, 15 runs: 2 to 3 s each on 4 vCPUs, summing to 36 s.", "Its runs, timed or not, include those on the perfect crystal, and any on an element, but not those behind its hull of competing phases."]}}